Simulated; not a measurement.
{"formula": "Ca2Pt2Ga", "space_group": "C2/c", "property": "surface energy and work function", "of": {"face": "(1 1 -1)", "termination": "CaGa, with Pt at 0.57 Å beneath it as cut"}, "method": {"name": "r²SCAN on a slab", "program": "dft", "known_error": "In our r²SCAN tests, work functions were 0.2 eV too low on average and up to 0.7 (37 faces of 16 crystals), and five elements' mean surface energies within 21% of measurement; compounds' are untested."}, "notes": ["The surface stress is rough: in our test on one face of a metal, it went from 0.8 to 1.9 N/m with the mesh and the thickness.", "The cut breaks 16.4 Ca–Ga (3.36 to 3.42 Å), 12.3 Ca–Pt (3.03 to 3.09 Å), 10.2 Ca–Ca (3.59 to 3.67 Å), 4.1 Pt–Ga (2.53 Å) and 2.0 Pt–Pt (2.97 Å) bonds per nm², for the two new faces together.", "The slab is bare and stoichiometric. A learned potential (PET-OMat) chose its cut and starting positions, from which r²SCAN relaxed it. A reconstruction may have been missed, and no other thickness was tried.", "The values leave out spin–orbit coupling."], "structure": {"cell": {"a": 9.816, "b": 5.656, "c": 7.786, "beta": 102.49}, "sites": [["Ca", "8f", 0.1499, 0.1365, 0.1496], ["Pt", "8f", 0.1303, 0.3658, 0.5031], ["Ga", "4e", 0, 0.6264, 0.25]], "relaxed_in": "r²SCAN", "starting_structure": "a calculated one from the Materials Project", "slab": {"atoms": 30, "thickness_A": 13.0, "surface_cell": {"a": 5.66, "b": 8.73, "gamma": 80.9}}}, "values": {"surface_energy_J_per_m2": 1.0, "work_function_eV": 3.12, "tensile_surface_stress_averaged_over_directions_N_per_m": 0.9, "outer_atoms_move_out_from_slab_middle_A": {"Ca": -0.07, "Ga": -0.15}}, "ground_state": {"method": "r²SCAN", "program": "dft", "energy_above_hull_meV_per_atom": 0, "magnetic_order": "none"}, "run_times": {"this_property": ["The learned potential PET-OMat, first guess at the structure, which DFT may not use (10 atoms): 7 s on 4 vCPUs (AMD EPYC).", "The learned potential PET-OMat, screening and relaxations of candidate slabs, 3 runs (at most 112 atoms): from 34 s (1 face) to 2.2 min (15 faces) on 16 vCPUs, summing to 3.8 min.", "r²SCAN relaxation in a fixed cell, 5 runs (cell with vacuum): from 51 s (30 atoms, 35 k-points, 5 steps) to 2.7 min (40 atoms, 28 k-points, 6 steps) on 16 vCPUs (AMD EPYC), summing to 6.9 min.", "r²SCAN single point, 10 runs: from 24 s (10 atoms, 900 k-points) to 2.1 min (40 atoms, 60 k-points, cell with vacuum) on 16 vCPUs (AMD EPYC), summing to 12 min.", "Together these used 6.0 vCPU-hours.", "These runs were for 5 cuts of its faces together."]}}